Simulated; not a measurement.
{"formula": "Sc2Mg2Ti", "space_group": "I4/mmm", "property": "magnetocrystalline anisotropy and orbital moments", "method": {"name": "r²SCAN with spin–orbit coupling, in the projected form, by second variation, summed by tetrahedra", "program": "dft", "known_error": "On 20 ferromagnetic metals in our tests, given their measured structures and orders, it had the measured easy direction for 16 and the anisotropy constant within a factor of two for 10, but another order can reverse its sign. r²SCAN has no unique form for spins that can tilt. On 60 random magnets with small cells, in the DFT code but with smearing, older PAW data and coarser k-meshes, the spin–orbit part in its multicollinear form, which we trust less, differed from the projected form's by a median of 21%, and had the other sign for 6. In the projected form, second variation came within 10% of self-consistent runs for 56 of the 58 of those that had both."}, "notes": ["In the calculated order, spins are opposed in all of the Ti–Ti pairs at 3.22 Å and in none at 4.56 Å. The real crystal's pattern can be another.", "The anisotropy is for 0 K, and includes the dipolar energy. We haven't tested the orbital moments against measurements."], "caution": "The crystal's structure or ground state is in some doubt; see the notes after the results.", "structure": {"cell": {"a": 3.224, "c": 21.493}, "sites": [["Sc", "4e", 0, 0, 0.407], ["Mg", "4e", 0, 0, 0.2008], ["Ti", "2a", 0, 0, 0]], "relaxed_in": "r²SCAN", "starting_structure": "a calculated one from the Alexandria database"}, "values": {"anisotropy_constant_MJ_per_m3": 0.013, "anisotropy_energy_meV_per_magnetic_atom": 0.0092, "easy_axis": "c", "hard_axis": "[1 −1 0]", "direction_is_clear_of_the_k_point_error": true, "orbital_moments_μB": {"spins along c": {"Ti": -0.011}, "spins along [110]": {"Ti": -0.014}}}, "ground_state": {"method": "r²SCAN", "program": "dft", "energy_above_hull_meV_per_atom": 14, "magnetic_order": "antiferromagnetic"}, "notes_on_the_results": {"notes": ["Spin–orbit coupling is added to the collinear state by second variation. In r²SCAN the spin moments within atomic spheres are Ti ±1.11 μB.", "The easiest direction is c. Spins along [110] cost 0.0092 meV per magnetic atom more, and along [1 −1 0], the hardest, 0.0106. The barrier between the first two is K = 0.0132 MJ/m³, to within about 0.0001 from the k-points and how they are summed. The order has less symmetry than the crystal, and this is for the domain whose spins are reversed by the shortest step along [1 −1 1] and kept by that along [111].", "In meV per magnetic atom, the energy along [110] less that along c is made of +0.0020 from spin–orbit coupling in second variation with smearing, +0.0000 from removing the smearing and +0.0072 from the dipolar fields between the atoms (without a sample's shape). Half the change in each element's spin–orbit energy is Sc +0.0023, Mg +0.0001, Ti −0.0003. That splits what two elements cause together equally between them, and would add up to the first part if second order were exact.", "Orbital moments are means over a site's atoms, projected on orthogonalised (Löwdin) atomic orbitals, in second variation, and positive where parallel to the atom's spin.", "The dipolar part is summed over the spin density of the run without spin–orbit coupling. It leaves out each atom's field on itself, taking an atom to be all the points that lie nearest to it. With touching spheres as the atoms, it would be +0.0082 meV per magnetic atom, in place of +0.0072.", "In its projected form, r²SCAN sees the spin density only along the direction that is being tested, so a tilt of the spins away from that direction has no exchange field.", "The finest k-mesh has 1,728 points. The directions' energies are summed on it by tetrahedra, which have no smearing but converge more slowly with the k-mesh. The density, the spin and orbital moments and the elements' shares have a Gaussian smearing of 0.1 eV. The PAW data and the cutoff, of 396 eV, are the defaults of the DFT code.", "The remaining notes are on the crystal's structure and ground state.", "Only some starts reach its moments, and DFT often gives such a metal moments that the real one lacks, so this one's may not be real."]}, "run_times": {"this_property": ["r²SCAN single point (10 atoms, 216 k-points, spin-polarised): 18 s on 4 vCPUs (Intel Xeon).", "NumPy and SciPy, dipolar sum over the spin density: 4 s on 4 vCPUs (Intel Xeon).", "r²SCAN single point with force-theorem magnetic anisotropy, continued from the converged state (10 atoms, 216 k-points, 1,728-point k-mesh for the non-self-consistent bands, spin-polarised): 4.0 min on 4 vCPUs (Intel Xeon).", "Together these used 17 vCPU-minutes."]}}